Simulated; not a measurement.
{"formula": "TbCo9Si2", "space_group": "I4_1/amd", "property": "plasma frequency and Fermi velocity", "method": {"name": "r²SCAN", "program": "Our DFT code and BoltzTraP2 26.3.1", "known_error": "In our tests on 28 metals, its plasma frequencies missed the measured ones by 13% in the median and were mostly too high, most of all in the magnets Fe and FeSn, at 1.7 and 2.6 times the measured."}, "notes": ["The sums over the Fermi surface are at 300 K, without spin–orbit coupling. The plasma frequency is Drude's, unscreened. All electrons are taken to have one mean free path λ, which isn't calculated. Correlations that make electrons heavier are left out.", "These are the figures of the magnetic order that is given, and can change much with that order.", "The remaining notes are on the crystal's structure and ground state.", "Tb is calculated as trivalent, with its 4f electrons held in the core, so their moment and levels are left out. Its PAW file is pslibrary's, regenerated with an added f projector that was set by agreement with VASP.", "r²SCAN puts the magnetic metals Cr, Fe and Co too low in energy beside many of their compounds, so one that has been made can seem unstable, most of all where that element is among its competing phases.", "r²SCAN can give a metal moments that are too large, or that the real one lacks, and can choose the wrong order."], "caution": "Some of these results are doubtful; see the notes after them.", "structure": {"origin_choice": 2, "cell": {"a": 9.528, "c": 6.458}, "sites": [["Tb", "4a", 0, 0.75, 0.125], ["Co", "4b", 0, 0.25, 0.375], ["Co", "32i", 0.1217, 0.0418, 0.1904], ["Si", "8d", 0, 0, 0.5]], "relaxed_in": "r²SCAN", "starting_structure": "a calculated one from the Materials Project"}, "values": {"plasma_frequency_eV": 2.42, "rms_fermi_velocity_1e5_m_per_s": 1.96, "resistivity_times_mean_free_path_1e-16_ohm_m2": 22.1, "lowest_plasma_frequency_eV": 2.41, "highest_plasma_frequency_eV": 2.44, "resistivity_times_mean_free_path_along_best_axis_1e-16_ohm_m2": 21.8, "resistivity_times_mean_free_path_along_worst_axis_1e-16_ohm_m2": 22.7, "spin_polarisation_of_current_percent": 70}, "ground_state": {"method": "r²SCAN", "program": "our DFT code", "energy_above_hull_meV_per_atom": 94, "magnetic_order_without_4f_moments": "ferromagnetic"}, "notes_on_the_results": {"notes": ["The plasma frequency is 2.41 eV in the ab plane and 2.44 along c, with a root mean square of 2.42.", "The resistivity times λ is 21.8 × 10⁻¹⁶ Ω m² in the ab plane and 22.7 along c, with a harmonic mean of 22.1.", "The mean plasma frequency is 2.23 eV for the majority spin and 0.93 eV for the minority spin, which add in squares. In these sums the two spins have 0.23 and 0.48 states per eV and atom, with root-mean-square velocities of 3.21 and 0.92 × 10⁵ m/s. With one relaxation time, the current's spin polarisation is 70%, in favour of the majority spin.", "A check of the slopes at some points suggests that the interpolation makes the plasma frequency about 3% too low."]}, "run_times": {"this_property": ["Our DFT code, r²SCAN single point with band energies, 84 runs (24 atoms, 320 k-points, spin-polarised): from 45 s (bands at 36 k-points) to 2.2 min (bands at 207 k-points) on 16 vCPUs, summing to 2.3 h.", "BoltzTraP2, band interpolation and Boltzmann transport, 5 runs (24 atoms, 31 bands): from 5 s (36 irreducible k-points) to 29 s (1,188 irreducible k-points) on 4 vCPUs (AMD EPYC), summing to 65 s.", "BoltzTraP2, band interpolation and Boltzmann transport, 2 runs (24 atoms, 31 bands): 81 s (3,272 irreducible k-points) and 9.6 min (9,129 irreducible k-points) on 32 vCPUs (AMD EPYC).", "Together these used 43 vCPU-hours."]}}